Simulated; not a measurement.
{"formula": "Zn6InGa6", "space_group": "Immm", "property": "plasma frequency and Fermi velocity", "method": {"name": "r²SCAN", "program": "The DFT code and BoltzTraP2 26.3.1", "known_error": "In our tests on 28 metals, its plasma frequencies missed the measured ones by 13% in the median and were mostly too high, most of all in the magnets Fe and FeSn, at 1.7 and 2.6 times the measured."}, "notes": ["BoltzTraP2 interpolated the bands from 16979 irreducible k-points. The sums over the Fermi surface are at 300 K, without spin–orbit coupling. The plasma frequency is Drude's, unscreened. All electrons are taken to have one mean free path λ, which isn't calculated. Correlations that make electrons heavier are left out."], "values": {"plasma_frequency_eV": 7.78, "rms_fermi_velocity_1e5_m_per_s": 11.3, "resistivity_times_mean_free_path_1e-16_ohm_m2": 9.73, "lowest_plasma_frequency_eV": 7.0, "highest_plasma_frequency_eV": 8.25, "resistivity_times_mean_free_path_along_best_axis_1e-16_ohm_m2": 8.85, "resistivity_times_mean_free_path_along_worst_axis_1e-16_ohm_m2": 11.5}, "structure": {"cell": {"a": 5.33, "b": 9.065, "c": 9.173}, "sites": [["Zn", "4i", 0, 0, 0.2524], ["Zn", "8k", 0.25, 0.25, 0.25], ["In", "2b", 0, 0.5, 0.5], ["Ga", "4g", 0, 0.1672, 0], ["Ga", "4h", 0, 0.1628, 0.5], ["Ga", "4j", 0.5, 0, 0.3564]], "relaxed_in": "r²SCAN", "starting_structure": "a calculated one, made by putting other elements into a structure from the Materials Project or the Crystallography Open Database and relaxing it with the learned potential PET-OMat"}, "ground_state": {"method": "r²SCAN", "program": "dft", "energy_above_hull_meV_per_atom": 102, "magnetic_order": "none"}, "notes_on_the_results": {"notes": ["The plasma frequency is 8.25 eV along a, 8.02 along b and 7.00 along c, with a root mean square of 7.78. On their own k-mesh, these sums have 0.31 states per eV and atom at the Fermi level.", "The resistivity times λ is 8.85 × 10⁻¹⁶ Ω m² along a, 9.27 along b and 11.5 along c, with a harmonic mean of 9.73."]}, "run_times": {"this_property": ["r²SCAN single point with band energies, 25 runs (13 atoms, 180 k-points): from 12 s (bands at 72 k-points) to 91 s (bands at 1,887 k-points) on 16 vCPUs (AMD EPYC), summing to 19 min.", "BoltzTraP2, band interpolation and Boltzmann transport, 5 runs (13 atoms, 9 bands): from 16 s (72 irreducible k-points) to 54 s (2,823 irreducible k-points) on 4 vCPUs (Intel Xeon), summing to 2.0 min.", "BoltzTraP2, band interpolation and Boltzmann transport, 2 runs (13 atoms, 9 bands): 4.6 min (8,092 irreducible k-points) and 21 min (16,979 irreducible k-points) on 32 vCPUs.", "Together these used 19 vCPU-hours."]}}